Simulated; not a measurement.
{"formula": "C15H15NSe2", "space_group": "P-1", "property": "point defect", "of": {"defect": "Se vacancy", "site_is_one_of": [["Se", "2i", 0.1986, 0.7715, 0.8175], ["Se", "2i", 0.2927, 0.6931, 0.331]]}, "method": {"name": "HSE06 supercell at one k-point, with the atoms held where r²SCAN+rVV10 left them after a search in PBEsol, and corrected for its size", "program": "VASP 6.6.1, with our DFT code for the band gap and the permittivities, and pydefect 0.10.1 for the correction", "known_error": "Seven anion vacancies' levels were 0.5 eV from measured ones on average."}, "notes": ["Charges from +2 to −2 were calculated, in a supercell of 132 atoms whose images lie 10.2 Å apart. There, at one mean-value k-point, away from Γ, VASP relaxed 18 defect structures with PBEsol, and then, with r²SCAN+rVV10, the best at each charge that the defect held. A relaxation stops, often at its first step in the second functional, once it is predicted to gain under 4 meV more in the first or 8 meV in the second, and that gain is counted. One that runs out of steps may have up to 50 meV left. The size correction (after Kumagai and Oba) uses a static permittivity of 2.8 to 3.9 by axis.", "Only the nearest neighbours are listed, so longer bonds may be left out.", "The remaining notes are on the crystal's structure and ground state.", "In a crystal of molecules, the gap in r²SCAN+rVV10 was typically 35 to 45% narrower than by G₀W₀ in our tests."], "caution": "Some of these results are doubtful; see the notes after them.", "structure": {"cell": {"a": 8.255, "b": 8.909, "c": 9.431, "alpha": 100.81, "beta": 90.06, "gamma": 107.46}, "sites": [["C", "2i", 0.0309, 0.3075, 0.1074], ["C", "2i", 0.037, 0.25, 0.683], ["C", "2i", 0.1251, 0.7986, 0.4089], ["C", "2i", 0.1217, 0.14, 0.6998], ["C", "2i", 0.16, 0.2612, 0.1856], ["C", "2i", 0.1851, 0.4888, 0.3989], ["C", "2i", 0.2065, 0.1264, 0.1227], ["C", "2i", 0.2355, 0.349, 0.3225], ["C", "2i", 0.2478, 0.4597, 0.8199], ["C", "2i", 0.2799, 0.1973, 0.7749], ["C", "2i", 0.3037, 0.6325, 0.8963], ["C", "2i", 0.3242, 0.0767, 0.1917], ["C", "2i", 0.3453, 0.3595, 0.835], ["C", "2i", 0.3536, 0.2973, 0.3908], ["C", "2i", 0.398, 0.1625, 0.327], ["H", "2i", 0.0192, 0.2553, -0.0078], ["H", "2i", 0.05, 0.4705, 0.3788], ["H", "2i", 0.0568, 0.4372, 0.125], ["H", "2i", 0.0652, 0.0135, 0.6542], ["H", "2i", 0.1007, 0.7665, 0.5151], ["H", "2i", 0.1502, 0.0595, 0.0168], ["H", "2i", 0.1884, 0.9273, 0.4253], ["H", "2i", 0.2186, 0.5144, 0.5146], ["H", "2i", 0.2734, 0.6415, 1.0102], ["H", "2i", 0.3509, 0.1156, 0.7876], ["H", "2i", 0.3574, 0.9716, 0.1389], ["H", "2i", 0.4093, 0.3623, 0.4975], ["H", "2i", 0.4408, 0.6867, 0.8935], ["H", "2i", 0.469, 0.4074, 0.8931], ["H", "2i", 0.4893, 0.1259, 0.3842], ["N", "2i", 0.0992, 0.4052, 0.7436], ["Se", "2i", 0.1986, 0.7715, 0.8175], ["Se", "2i", 0.2927, 0.6931, 0.331]], "relaxed_in": "r²SCAN+rVV10", "starting_structure": "a measured one from the Crystallography Open Database"}, "values": {"host_band_gap_eV": 3.8, "stable_charges": [0], "transition_levels": []}, "ground_state": {"method": "r²SCAN+rVV10", "program": "our DFT code", "energy_above_hull_meV_per_atom": 176, "magnetic_order": "none"}, "notes_on_the_results": {"notes": ["VASP then ran HSE06 on two of the defect's structures and on the perfect cell, with the atoms held. Those are the states that were stable in r²SCAN or might become so, and the hybrid hasn't tested any other charge. The valence-band top is the perfect cell's highest level, moved by r²SCAN's step from its k-point to the true top, and the gap of 3.8 eV is HSE06's by our DFT code.", "The defect is neutral at every Fermi level, with no level found in the gap. No positive state was found to be stable in the gap. No negative state was found to be stable in the gap.", "Counting from the valence-band top, the study from r²SCAN+rVV10's energies, in the same gap, has no level in the gap.", "At a charge of 0, one H atom nearby moves 3.0 Å, into the empty site, and then has 1 C at 1.10 Å, while 3 other H atoms move 1.6 to 2.0 Å towards the site, and two C have formed a bond of 1.56 Å.", "At a charge of −2 at least one starting structure didn't settle, or rearranged the whole cell, and is left out. It didn't settle on every site, so a lower one may have been missed.", "HSE06 often makes so wide a gap too narrow, by a few tenths of an eV or, in the widest, by over 2 eV, so levels may lie further from one edge or both than is given, and one just inside the true gap may be missed."]}, "run_times": {"this_property": ["Our DFT code, r²SCAN single point, 2 runs (66 atoms): 17 s (18 k-points) and 37 s (64 k-points) on 16 vCPUs (Intel Xeon).", "Our DFT code, r²SCAN single point with band energies, 3 runs (66 atoms): from 22 s (18 k-points, bands at 31 k-points) to 30 s (36 k-points, bands at 4 k-points) on 16 vCPUs, summing to 77 s.", "Our DFT code, HSE06 single point with band energies (66 atoms, 18 k-points, bands at 5 k-points): 11 min on 32 vCPUs (Intel Xeon).", "Our DFT code, r²SCAN DFPT Γ-point phonons, permittivity and Born charges with their ground state (66 atoms, 18 k-points, further k-points of its own for the field's response): 5.4 min on 16 vCPUs (Intel Xeon).", "pydefect, finite-size charge corrections, 19 runs: 2 to 4 s each on 4 vCPUs, summing to 48 s.", "Its runs, timed or not, include those on the perfect crystal, and the semilocal search for the defect's structures."]}}